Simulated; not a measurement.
{"formula": "ScMo5", "space_group": "Cmmm", "property": "optical response and colour of a metal", "method": {"name": "r²SCAN", "program": "dft", "known_error": "In our tests on 21 metals, its reflectance near 633 nm missed the measured one by 4 percentage points in the median, but by 19 to 28 in copper, TiN and AuAl₂, and in an earlier test by 38 in VN."}, "notes": ["The spectrum is that of independent particles, without local fields or spin–orbit coupling. The free electrons' damping isn't calculated, but taken as 0.1 eV. The transitions between bands are smeared by 0.1 eV, and their lifetimes, which would smooth peaks and dips, are left out.", "A reflectance is a flat surface's at normal incidence, and the colour is that of its mirror reflection in daylight. They and ε are means over polarisations. The film is free-standing and has that mean ε, and the sunlight is AM1.5G. The sphere is far smaller than the wavelength, and a value for a range is a mean over photon energy.", "The lowest plasmon is taken as the first energy at which ε₁ rises through zero with an ε₂ under 2, or under 5 if that zero is sharp. The strongest peak of energy loss can lie far higher. Over 8 eV ε₁ often grazes zero, so the plasmon can be many eV wide, and another zero could have counted. Its energy hasn't been tested against measurement."], "structure": {"cell": {"a": 4.461, "b": 9.676, "c": 4.505}, "sites": [["Sc", "2a", 0, 0, 0], ["Mo", "2c", 0.5, 0, 0.5], ["Mo", "4i", 0, 0.3241, 0], ["Mo", "4j", 0, 0.1724, 0.5]], "relaxed_in": "r²SCAN", "starting_structure": "a calculated one from the Alexandria database"}, "values": {"unscreened_plasma_energy_of_free_electrons_eV": 5.64, "least_unscreened_plasma_energy_over_polarisations_eV": 4.85, "polarisation_of_plasmon_and_onset": "along c", "lowest_plasmon_eV": 11.01, "interband_onset_eV": null, "reflectance_percent": {"450 nm": 60, "550 nm": 61, "633 nm": 63, "650 nm": 64}, "permittivity_at_633_nm": {"ε1": -2.9, "ε2": 34}, "interband_ε2": {"0.5 eV": 67, "0.75 eV": 61, "1 eV": 49, "1.25 eV": 44, "1.5 eV": 44, "2 eV": 33, "3 eV": 23, "5 eV": 16}, "plasmonic_quality_−ε1/ε2_at_633_nm": 0.09, "colour_CIELAB": {"L*": 83, "a*": 0, "b*": 1, "C*": 1}, "sunlight_absorbed_by_an_opaque_piece_percent": 34, "daylight_through_a_10_nm_film_percent": 13, "width_of_hyperbolic_range_eV": 0.0, "absorption_of_a_small_sphere_in_water_um2_per_um3": {"400 to 700 nm": 9.3, "700 to 1350 nm": 3.2}, "mean_interband_ε2_from_800_to_2500_nm": 52}, "ground_state": {"method": "r²SCAN", "program": "dft", "energy_above_hull_meV_per_atom": 22, "magnetic_order": "none"}, "notes_on_the_results": {"notes": ["The free electrons' plasma energy is 5.64 eV (5.9 along a, 4.8 along b and 6.1 along c). The plasmon is given for light polarised along c, where the crystal conducts best. That polarisation's ε₁ first rises through zero at 1.35 eV, but with an ε₂ of 42 that is too damped to count as a plasmon. The lowest zero that is sharp, or has little loss, is the plasmon at 11.01 eV.", "For light polarised along c, the ε₂ of the transitions between bands is already over 1 at 0.3 eV, the lowest energy that is looked at, so no onset is given. A clear window, in which it stays under 1 just above the plasmon, is looked for only where the plasmon lies under 5 eV.", "The absorption of a small sphere of it in water has no strong, clear peak between 0.5 and 5 eV, but rises to 29 μm² per μm³ by 5 eV. The sphere's plasmon needs ε₁ near −3.5 and a small ε₂.", "From 1.09 eV to 1.67 eV, ε₁ is negative for one polarisation and positive for another, and that is the widest of several such stretches. But to count as hyperbolic it has to be larger in size than ε₂ in both, and no such range is 0.05 eV wide. Within that stretch it comes nearest at 1.18 eV, where ε is 6.7 + 41i along a, −6.0 + 53i along b and −6.8 + 44i along c."]}, "run_times": {"this_property": ["r²SCAN single point with independent-particle optics (6 atoms, 640 k-points, 320-point k-mesh for the optics, 102 bands, k·p interpolation between the k-points): 85 s on 4 vCPUs (AMD EPYC)."]}}